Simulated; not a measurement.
{"formula": "KMoP2O7", "space_group": "P2_1/c", "property": "dielectric response", "method": {"name": "r²SCAN+U (U = 2.7 eV on Mo) finite displacements for the vibrations and the Born charges, by forces and Berry phases, and HSE06 perturbation theory for the electronic permittivity, at 0 K, in its magnetic order", "program": "dft", "known_error": "In our tests of this method on magnetic insulators in which HSE06 gave a value, most of them with a U, the electronic permittivity was typically 5% from the measured one (12 crystals, whose mean errors reached 10%), and the static one typically 7% (15, many measured at room temperature, whose mean errors reached 21%), but no tested crystal had a moment on a 4d or 5d metal."}, "notes": ["Perturbation theory here doesn't take r²SCAN with spin, so the electronic permittivity is HSE06's, on the same structure.", "The indices and the reflectance, at normal incidence, hold well below the gap and above the vibrations, and the polarisability is by Clausius and Mossotti's relation. A single permittivity is a mean over directions, and the single index and the reflectance follow from the mean electronic permittivity. The principal indices are listed lowest first, and the birefringence is their spread.", "Tensors have x along a and y in the plane of a and b, and a Born tensor is that of the atom at its site's listed position, with a row for each direction of the field. An element's sites are numbered in the structure's order.", "The listed frequencies are harmonic, at Γ and transverse, with each degenerate set given once. Stability away from Γ wasn't calculated.", "The remaining notes are on the crystal's structure and ground state.", "The gap in r²SCAN+U may be too narrow, but a U on Mo or W can also open a gap in a crystal that is really a metal.", "r²SCAN+U can choose the wrong magnetic order, or give one to a crystal that really has none."], "values": {"static_permittivity": 6.44, "electronic_permittivity": 2.7, "ionic_permittivity": 3.74, "refractive_index": 1.64, "principal_refractive_indices": [1.622, 1.651, 1.659], "birefringence": 0.037, "reflectance_below_the_gap": 0.059, "electronic_polarisability_Å3_per_formula_unit": 13.4, "static_permittivity_tensor": [[6.11, 0, -0.65], [0, 7.57, 0], [-0.65, 0, 5.65]], "electronic_permittivity_tensor": [[2.64, 0, -0.02], [0, 2.75, 0], [-0.02, 0, 2.72]], "born_charges_e": [{"site": "K", "mean": 1.23, "tensor": [[1.29, -0.01, 0.06], [0, 1.19, 0.05], [0.07, 0.04, 1.2]]}, {"site": "Mo", "mean": 3.49, "tensor": [[3.03, -0.11, -0.12], [0.36, 3.8, -0.1], [0.01, -0.02, 3.64]]}, {"site": "P1", "mean": 3.77, "tensor": [[3.52, 0.83, 0.15], [0.33, 3.86, 0.14], [-0.87, 0.05, 3.93]]}, {"site": "P2", "mean": 3.74, "tensor": [[3.88, -0.47, -0.35], [-0.75, 3.61, 0.12], [0.29, 0.3, 3.72]]}, {"site": "O1", "mean": -1.81, "tensor": [[-2.01, 1.06, -0.36], [0.99, -2.06, 0.52], [-0.1, 0.39, -1.35]]}, {"site": "O2", "mean": -1.73, "tensor": [[-1.27, -0.57, 0], [-0.35, -2.69, 0.33], [0.08, 0.37, -1.23]]}, {"site": "O3", "mean": -1.75, "tensor": [[-0.96, -0.13, 0.22], [-0.09, -1.0, -0.03], [0.44, 0.03, -3.3]]}, {"site": "O4", "mean": -1.73, "tensor": [[-1.03, 0.04, -0.08], [0.04, -1.03, -0.21], [-0.43, -0.38, -3.12]]}, {"site": "O5", "mean": -1.74, "tensor": [[-2.65, -0.2, 0.62], [-0.11, -1.14, 0.16], [0.87, 0.19, -1.42]]}, {"site": "O6", "mean": -1.77, "tensor": [[-2.24, -1.06, -0.25], [-1.11, -2.06, -0.13], [-0.33, -0.11, -1.02]]}, {"site": "O7", "mean": -1.7, "tensor": [[-1.56, -0.64, 0.1], [-0.69, -2.47, 0.41], [-0.01, 0.39, -1.05]]}], "infrared_active_frequencies_cm-1": [66, 78, 81, 90, 104, 106, 116, 127, 127, 146, 151, 156, 161, 163, 172, 187, 196, 209, 220, 221, 250, 281, 285, 293, 302, 313, 313, 325, 353, 361, 364, 413, 416, 426, 429, 462, 472, 481, 483, 545, 547, 567, 574, 590, 590, 642, 644, 754, 760, 903, 907, 1013, 1019, 1048, 1054, 1072, 1075, 1096, 1122, 1148, 1160, 1229, 1255], "permittivity_that_each_adds": [0.64, 0.26, 0.11, 0.03, 0.02, 0.27, 0.06, 0.01, 0.28, 0.03, 0.01, 0.01, 0.01, 0.0, 0.02, 0.02, 0.03, 0.02, 0.02, 0.02, 0.03, 0.01, 0.06, 0.11, 0.1, 0.0, 0.19, 0.0, 0.01, 0.22, 0.13, 0.05, 0.0, 0.01, 0.01, 0.01, 0.0, 0.04, 0.0, 0.12, 0.0, 0.02, 0.04, 0.04, 0.0, 0.01, 0.0, 0.01, 0.01, 0.0, 0.14, 0.0, 0.0, 0.02, 0.12, 0.04, 0.06, 0.04, 0.06, 0.0, 0.1, 0.02, 0.0], "other_optical_frequencies_cm-1": [50, 68, 69, 75, 84, 86, 95, 99, 104, 122, 123, 135, 138, 140, 155, 160, 168, 173, 186, 195, 203, 223, 252, 253, 281, 288, 302, 303, 320, 329, 344, 346, 361, 363, 410, 418, 426, 428, 463, 469, 498, 501, 545, 547, 574, 575, 594, 595, 648, 651, 762, 770, 905, 906, 1013, 1020, 1055, 1065, 1072, 1075, 1102, 1132, 1134, 1171, 1197, 1236], "highest_polar_longitudinal_frequency_cm-1": 1279}, "structure": {"cell": {"a": 7.395, "b": 10.463, "c": 8.411, "beta": 107.02}, "sites": [["K", "4e", 0.1738, 0.1753, 0.0591], ["Mo", "4e", 0.2333, 0.5996, 0.2602], ["P", "4e", 0.1318, 0.6011, 0.8259], ["P", "4e", 0.445, 0.6404, 0.6961], ["O", "4e", 0.0102, 0.0017, 0.2171], ["O", "4e", 0.0728, 0.7317, 0.7462], ["O", "4e", 0.1295, 0.5972, 0.0028], ["O", "4e", 0.3203, 0.6059, 0.5245], ["O", "4e", 0.345, 0.5739, 0.8229], ["O", "4e", 0.3574, 0.0847, 0.761], ["O", "4e", 0.4603, 0.7172, 0.2378]], "relaxed_in": "r²SCAN+U (U = 2.7 eV on Mo)", "starting_structure": "a measured one from the Crystallography Open Database"}, "ground_state": {"method": "r²SCAN+U", "program": "dft", "energy_above_hull_meV_per_atom": 0, "magnetic_order": "antiferromagnetic"}, "notes_on_the_results": {"notes": ["Of the 3.74 that the ions add to the mean permittivity, 0.64 comes from the vibration at 66 cm⁻¹ (kinetic energy 56% K and 32% O). The polar vibrations' mean frequency, weighted by what each adds and taken over inverse squares, is 117 cm⁻¹.", "The lowest optical vibration's kinetic energy is 73% O, 14% K and 11% P, and the highest one's 65% O and 35% P.", "The structure's symmetry forbids piezoelectricity.", "For comparison, the crystal was relaxed again and calculated wholly in PBEsol, with a U of 4.38 eV on Mo. Its volume there is 0.1% smaller. Its gap on the k-mesh is then 4.22 eV. That gives a mean electronic permittivity of 2.87 and a static one of 7.00, with the lowest vibration at 45 cm⁻¹. That relaxation, and any run in PBEsol with phonons or Berry phases, count in this record's times, but not in its values."]}, "run_times": {"this_property": ["r²SCAN+U finite-difference Γ-point phonons with their ground state (88 atoms, 12 k-points, spin-polarised): 4.4 h on 16 vCPUs (Intel Xeon).", "r²SCAN+U single point with Berry-phase polarisation, 67 runs (88 atoms, 18 k-points, spin-polarised): 55 s to 6.8 min each on 16 vCPUs (Intel Xeon), summing to 3.2 h.", "HSE06 single point (88 atoms, 4 k-points, spin-polarised): 6.8 min on 16 vCPUs (Intel Xeon).", "HSE06 DFPT permittivity and Born charges with their ground state (88 atoms, 4 k-points, further k-points of its own for the field's response, spin-polarised): 37 min on 32 vCPUs (Intel Xeon).", "PBEsol+U single point, 2 runs (88 atoms, spin-polarised): 45 s (12 k-points) and 1.8 min (36 k-points) on 16 vCPUs (Intel Xeon).", "PBEsol+U relaxation (88 atoms, 12 k-points, spin-polarised, 6 steps): 52 s on 16 vCPUs (Intel Xeon).", "PBEsol+U single point with band energies, 2 runs (88 atoms, 36 k-points, spin-polarised): 3.4 min (bands at 15 k-points) and 5.2 min (bands at 56 k-points) on 16 vCPUs (Intel Xeon).", "PBEsol+U DFPT Γ-point phonons, permittivity and Born charges with their ground state (88 atoms, 12 k-points, further k-points of its own for the field's response, spin-polarised): 79 min on 16 vCPUs (Intel Xeon).", "Together these used 167 vCPU-hours."]}}